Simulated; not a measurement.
{"series": "Added F atoms in amorphous Ga–Zn oxide (Ga:Zn = 5:1)", "what_changes": "the site", "about": "These values are gathered from the members' own records, and the series may have further members that aren't given here. A pair of members is compared in the methods that have both. The methods disagree on it if two put it in opposite orders, each by more than any stated margin, and it's otherwise too close to tell if one is within that margin. Signs are counted likewise. A percentage is null where the mean size is within the margin. Agreement between methods doesn't show that they're right.", "quantities": [{"quantity": "the formation energy at charge −1, in eV", "methods_and_checks": ["Plane-wave PAW DFT in our DFT code, in periodic amorphous cells of about 72 metal atoms that a learned potential quenched and r²SCAN relaxed. r²SCAN found the structures, and the hybrids are single points there. DD-PBE0 has 1/ε∞ of exact exchange, and HISS is a double range-separated hybrid. Each site is an O that was chosen at random, apart from its cell's others. \"HSE06, relaxed\" is no single point, but has each structure converged again in HSE06. At each charge DFT relaxed starting structures about the site. Where a first round of those gave a form of the wanted sort, with an even number of electrons, a learned potential proposed more. The lowest form of that sort was taken, which needn't be the lowest in the cell. Where hops were searched, it then settled, step by step, into any lower minimum that it reaches with its charge kept, either over less than 0.2 eV or, if that minimum is no hop away, by a way no higher than its lowest hop. The film wasn't annealed about it. Only the ion F⁻ was searched, between the film's atoms or in the place of an O that it pushes out. The first starts lay within about 3.5 Å of the chosen O, and were followed wherever they relaxed to. A formation energy has the Fermi level at the same method's conduction edge, counts F from ½F₂ at rest, and has Kumagai and Oba's correction for a charge's images. A site that has no such form, as one that traps nothing, has no value. At 30 sites of ten such defects in three compositions, r²SCAN's search was repeated with up to twice the starts and other random shakes. Of their 55 forms, 51 kept their energy within 0.05 eV. The other four differed by 0.3 to 0.5 eV (20 to 35% of r²SCAN's mean gap), two each way, so a search can miss a lower form. In cells four times as large, relaxed again in r²SCAN at the lower cutoff and with no new search, 55 formation energies moved by 0.13 eV, and 39 levels by 0.12 (root mean squares; both about 9% of that gap). Those of charged added O, of two holes and of two trapped electrons moved by up to 0.5. At the same structures, 16 r²SCAN levels differed in VASP by 0.04 eV, and 47 formation energies by 0.08 (root mean squares; 3 and 6% of that gap). No energy or level of this defect in an amorphous film was compared with a measurement, so those and their trends with composition are unchecked. In crystals, the enthalpies of making ZnF₂ and GaF₃ from their metals' oxides and F₂, with O₂ given off, were compared with measured ones, at 298 K and with r²SCAN's harmonic modes. HSE06's were 2.5% off (0.05 eV for each F; a root mean square), within our bar of 0.2 eV, r²SCAN's and DD-PBE0's 3%, and HISS's 6%. HSE06's gap of amorphous InGaZnO₄ is 21% under measured ones, and DD-PBE0's and HISS's are 8 to 9% over."], "members": [{"member": "cell 1, site 136", "note": "Its own metals are Ga2.", "r²SCAN": -3.42, "HSE06": -3.38, "DD-PBE0": -3.96, "HISS": -3.91, "HSE06, relaxed": -3.39}, {"member": "cell 1, site 151", "note": "Its own metals are Ga.", "r²SCAN": -3.5, "HSE06": -3.55, "DD-PBE0": -4.19, "HISS": -4.3, "HSE06, relaxed": -3.58}, {"member": "cell 2, site 108", "note": "Its own metals are Ga2.", "r²SCAN": -3.68, "HSE06": -3.68, "DD-PBE0": -4.27, "HISS": -4.19, "HSE06, relaxed": -3.7}, {"member": "cell 2, site 161", "note": "Its own metals are Ga2. A form of it settled lower while its hops were searched.", "r²SCAN": -3.36, "HSE06": -3.42, "DD-PBE0": -4.07, "HISS": -4.12, "HSE06, relaxed": -3.43}, {"member": "cell 3, site 145", "note": "Its own metals are Ga2.", "r²SCAN": -3.89, "HSE06": -3.92, "DD-PBE0": -4.55, "HISS": -4.56, "HSE06, relaxed": -3.94}, {"member": "cell 3, site 162", "note": "Its own metals are Ga2.", "r²SCAN": -3.89, "HSE06": -3.92, "DD-PBE0": -4.55, "HISS": -4.56, "HSE06, relaxed": -3.94}, {"member": "cell 4, site 130", "note": "Its own metals are GaZn.", "r²SCAN": -3.87, "HSE06": -3.87, "DD-PBE0": -4.46, "HISS": -4.42, "HSE06, relaxed": -3.89}, {"member": "cell 4, site 169", "note": "Its own metals are Ga3.", "r²SCAN": -3.57, "HSE06": -3.6, "DD-PBE0": -4.21, "HISS": -4.18, "HSE06, relaxed": -3.61}, {"member": "cell 5, site 133", "note": "Its own metals are Ga2.", "r²SCAN": -3.47, "HSE06": -3.55, "DD-PBE0": -4.21, "HISS": -4.3, "HSE06, relaxed": -3.57}, {"member": "cell 5, site 72", "note": "Its own metals are Ga4.", "r²SCAN": -3.53, "HSE06": -3.53, "DD-PBE0": -4.14, "HISS": -4.14, "HSE06, relaxed": -3.53}, {"member": "cell 6, site 113", "note": "Its own metals are Ga2.", "r²SCAN": -3.82, "HSE06": -3.86, "DD-PBE0": -4.5, "HISS": -4.49, "HSE06, relaxed": -3.88}, {"member": "cell 6, site 141", "note": "Its own metals are Ga2. A form of it settled lower while its hops were searched.", "r²SCAN": -3.43, "HSE06": -3.47, "DD-PBE0": -4.1, "HISS": -4.14, "HSE06, relaxed": -3.49}, {"member": "cell 7, site 167", "note": "Its own metals are Ga2.", "r²SCAN": -3.66, "HSE06": -3.61, "DD-PBE0": -4.19, "HISS": -4.09, "HSE06, relaxed": -3.65}, {"member": "cell 7, site 93", "note": "Its own metals are Ga2.", "r²SCAN": -3.66, "HSE06": -3.61, "DD-PBE0": -4.19, "HISS": -4.1, "HSE06, relaxed": -3.65}, {"member": "cell 8, site 132", "note": "Its own metals are GaZn. A form of it settled lower while its hops were searched.", "r²SCAN": -3.81, "HSE06": -3.76, "DD-PBE0": -4.32, "HISS": -4.27, "HSE06, relaxed": -3.77}, {"member": "cell 8, site 161", "note": "Its own metals are Ga2.", "r²SCAN": -3.5, "HSE06": -3.5, "DD-PBE0": -4.09, "HISS": -4.07, "HSE06, relaxed": -3.51}], "agreement": {"margin": 0.05, "all methods": {"on_each_member's_sign": {"agree": 16, "disagree": 0}, "on_each_pair's_order": {"agree": 69, "disagree": 13, "too_close_to_tell": 38}}, "HSE06 against r²SCAN": {"on_each_member's_sign": {"agree": 16, "disagree": 0}, "on_each_pair's_order": {"agree": 95, "disagree": 0, "too_close_to_tell": 25}, "mean_difference": -0.0106, "mean_absolute_difference_as_percent_of_the_mean_size": 0.9, "mean_absolute_difference_in_changes_between_members_as_percent_of_their_mean_size": 22.5}, "DD-PBE0 against r²SCAN": {"on_each_member's_sign": {"agree": 16, "disagree": 0}, "on_each_pair's_order": {"agree": 84, "disagree": 2, "too_close_to_tell": 34}, "mean_difference": -0.621, "mean_absolute_difference_as_percent_of_the_mean_size": 17.1, "mean_absolute_difference_in_changes_between_members_as_percent_of_their_mean_size": 38.9}, "HISS against r²SCAN": {"on_each_member's_sign": {"agree": 16, "disagree": 0}, "on_each_pair's_order": {"agree": 72, "disagree": 13, "too_close_to_tell": 35}, "mean_difference": -0.611, "mean_absolute_difference_as_percent_of_the_mean_size": 16.8, "mean_absolute_difference_in_changes_between_members_as_percent_of_their_mean_size": 70.2}, "HSE06, relaxed against r²SCAN": {"on_each_member's_sign": {"agree": 16, "disagree": 0}, "on_each_pair's_order": {"agree": 95, "disagree": 0, "too_close_to_tell": 25}, "mean_difference": -0.0294, "mean_absolute_difference_as_percent_of_the_mean_size": 1.1, "mean_absolute_difference_in_changes_between_members_as_percent_of_their_mean_size": 22.5}}}, {"quantity": "the barrier of the lowest hop found at charge −1 (F moves to another place), in eV", "methods_and_checks": ["Plane-wave PAW DFT in our DFT code, in periodic amorphous cells of about 72 metal atoms that a learned potential quenched and r²SCAN relaxed. r²SCAN found the structures, and the hybrids are single points there. DD-PBE0 has 1/ε∞ of exact exchange, and HISS is a double range-separated hybrid. Each site is an O that was chosen at random, apart from its cell's others. \"HSE06, relaxed\" is no single point, but has each structure converged again in HSE06. At each charge DFT relaxed starting structures about the site. Where a first round of those gave a form of the wanted sort, with an even number of electrons, a learned potential proposed more. The lowest form of that sort was taken, which needn't be the lowest in the cell. Where hops were searched, it then settled, step by step, into any lower minimum that it reaches with its charge kept, either over less than 0.2 eV or, if that minimum is no hop away, by a way no higher than its lowest hop. The film wasn't annealed about it. Only the ion F⁻ was searched, between the film's atoms or in the place of an O that it pushes out. The first starts lay within about 3.5 Å of the chosen O, and were followed wherever they relaxed to. A hop moves the defect by over 1.5 Å, or changes which anions are bonded to each other. It keeps its charge all the way, and in r²SCAN has a barrier back of at least 0.15 eV. Ways on which the charge leaves for a band weren't aimed at, and don't count. A move of under 2.5 Å counts only if the ion both loses a metal and gains one. Changing places with an O was hardly searched. A hop may only cross the void that it's in, and leaving that can take several times as much, so the lowest doesn't show how mobile it is. A hop's barrier is r²SCAN's highest saddle over the start, with no zero-point energy or correction for images. Where it has several, those within 0.1 eV of that one were tested too, and some lower ones, as where its prefactor is large. Its rate adds the waiting time over any of them that lengthens the wait by a quarter or more in some method. An untested one may still be the slowest. A rate is along that one way, and counts no time in any minimum but the start. A hop's end may fall further. A single hop may be undone, so these aren't the activation energies of diffusion. A hop is a site's lowest of its sort in r²SCAN, even where the defect would sooner ionise. A site has no value where none of that sort was converged, and may have none where its search suggests a lower one, so those that have one needn't be typical. Nor has it one in a method in which the hop is shallow, with a filled level at its start or a counted saddle over the conduction edge or within 0.3 eV of it. Of a site's hops that end with the same sort of bonds among anions, only the lowest counts, and none does where a lower way was left unjoined. At 14 sites of seven such defects in two compositions, r²SCAN's search was repeated with about twice the starts and paths. Two, of F and Cl in an O's place, found lower starts and hadn't ended. Of the others' 14 lowest barriers, eight stayed within 0.05 eV, and six fell, by 3 to 23%, so a lower hop is often missed. Converged again in cells four times as large, in r²SCAN at the lower cutoff, 13 barriers moved by 0.06 eV (root mean square; 4% of their mean), and one of them by about 20%. Another, which moves 26 atoms, didn't converge there. At the same structures, 94 r²SCAN barriers, none of them O₂'s, differed in VASP by 0.05 eV (root mean square; 4% of their mean), and the oxide ion's by 9%. Against the RPA at the same structures, 131 barriers of F, Cl, N₂ and the oxide ion differed by 8% in r²SCAN, 4% in HSE06, 5% in DD-PBE0 and 14% in HISS (root mean squares, over their mean of 1.3 eV). These defects' prefactors weren't tested, and nor was the harmonic approximation. We know of no measured barrier or rate that is surely this defect's, so these values are unchecked."], "members": [{"member": "cell 1, site 136", "note": "Its own metals are Ga2.", "r²SCAN": 1.13, "HSE06": 1.07, "DD-PBE0": 1.06, "HISS": 1.06, "HSE06, relaxed": 1.07}, {"member": "cell 1, site 151", "note": "Its own metals are Ga.", "r²SCAN": 0.73, "HSE06": 0.69, "DD-PBE0": 0.68, "HISS": 0.69, "HSE06, relaxed": 0.7}, {"member": "cell 2, site 108", "note": "Its own metals are Ga2.", "r²SCAN": 0.86, "HSE06": 0.88, "DD-PBE0": 0.92, "HISS": 0.97, "HSE06, relaxed": 0.88}, {"member": "cell 2, site 161", "note": "Its own metals are Ga2. It starts from a lower form than the first search's, into which it settled.", "r²SCAN": 0.51, "HSE06": 0.53, "DD-PBE0": 0.56, "HISS": 0.61, "HSE06, relaxed": 0.53}, {"member": "cell 3, site 145", "note": "Its own metals are Ga2.", "r²SCAN": 1.09, "HSE06": 1.07, "DD-PBE0": 1.08, "HISS": 1.09, "HSE06, relaxed": 1.08}, {"member": "cell 3, site 162", "note": "Its own metals are Ga2.", "r²SCAN": 1.09, "HSE06": 1.07, "DD-PBE0": 1.08, "HISS": 1.09, "HSE06, relaxed": 1.08}, {"member": "cell 4, site 130", "note": "Its own metals are GaZn.", "r²SCAN": 0.65, "HSE06": 0.66, "DD-PBE0": 0.67, "HISS": 0.68, "HSE06, relaxed": 0.66}, {"member": "cell 4, site 169", "note": "Its own metals are Ga3.", "r²SCAN": 0.89, "HSE06": 0.91, "DD-PBE0": 0.91, "HISS": 0.94, "HSE06, relaxed": 0.91}, {"member": "cell 5, site 133", "note": "Its own metals are Ga2.", "r²SCAN": 0.49, "HSE06": 0.48, "DD-PBE0": 0.49, "HISS": 0.53, "HSE06, relaxed": 0.49}, {"member": "cell 5, site 72", "note": "Its own metals are Ga4.", "r²SCAN": 0.66, "HSE06": 0.65, "DD-PBE0": 0.66, "HISS": 0.73, "HSE06, relaxed": 0.65}, {"member": "cell 6, site 113", "note": "Its own metals are Ga2.", "r²SCAN": 1.24, "HSE06": 1.3, "DD-PBE0": 1.37, "HISS": 1.49, "HSE06, relaxed": 1.3}, {"member": "cell 6, site 141", "note": "Its own metals are Ga2. It starts from a lower form than the first search's, into which it settled.", "r²SCAN": 0.18, "HSE06": 0.2, "DD-PBE0": 0.21, "HISS": 0.24, "HSE06, relaxed": 0.2}, {"member": "cell 7, site 167", "note": "Its own metals are Ga2.", "r²SCAN": 0.87, "HSE06": 0.83, "DD-PBE0": 0.8, "HISS": 0.78, "HSE06, relaxed": 0.84}, {"member": "cell 7, site 93", "note": "Its own metals are Ga2.", "r²SCAN": 0.89, "HSE06": 0.87, "DD-PBE0": 0.85, "HISS": 0.84, "HSE06, relaxed": 0.88}, {"member": "cell 8, site 132", "note": "Its own metals are GaZn. It starts from a lower form than the first search's, into which it settled.", "r²SCAN": 1.68, "HSE06": 1.61, "DD-PBE0": 1.57, "HISS": 1.55, "HSE06, relaxed": 1.61}, {"member": "cell 8, site 161", "note": "Its own metals are Ga2.", "r²SCAN": 0.8, "HSE06": 0.81, "DD-PBE0": 0.83, "HISS": 0.85, "HSE06, relaxed": 0.82}], "agreement": {"margin": 0.05, "all methods": {"on_each_member's_sign": {"agree": 16, "disagree": 0}, "on_each_pair's_order": {"agree": 104, "disagree": 1, "too_close_to_tell": 15}}, "HSE06 against r²SCAN": {"on_each_member's_sign": {"agree": 16, "disagree": 0}, "on_each_pair's_order": {"agree": 106, "disagree": 0, "too_close_to_tell": 14}, "mean_difference": -0.00812, "mean_absolute_difference_as_percent_of_the_mean_size": 3.3, "mean_absolute_difference_in_changes_between_members_as_percent_of_their_mean_size": 10.0}, "DD-PBE0 against r²SCAN": {"on_each_member's_sign": {"agree": 16, "disagree": 0}, "on_each_pair's_order": {"agree": 105, "disagree": 0, "too_close_to_tell": 15}, "mean_difference": -0.00125, "mean_absolute_difference_as_percent_of_the_mean_size": 5.1, "mean_absolute_difference_in_changes_between_members_as_percent_of_their_mean_size": 17.1}, "HISS against r²SCAN": {"on_each_member's_sign": {"agree": 16, "disagree": 0}, "on_each_pair's_order": {"agree": 104, "disagree": 1, "too_close_to_tell": 15}, "mean_difference": 0.0238, "mean_absolute_difference_as_percent_of_the_mean_size": 8.3, "mean_absolute_difference_in_changes_between_members_as_percent_of_their_mean_size": 26.2}, "HSE06, relaxed against r²SCAN": {"on_each_member's_sign": {"agree": 16, "disagree": 0}, "on_each_pair's_order": {"agree": 106, "disagree": 0, "too_close_to_tell": 14}, "mean_difference": -0.00375, "mean_absolute_difference_as_percent_of_the_mean_size": 2.9, "mean_absolute_difference_in_changes_between_members_as_percent_of_their_mean_size": 9.4}}}]}